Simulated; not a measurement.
{"formula": "Sr11InSb9", "space_group": "Iba2", "property": "surface energy and band edges", "of": {"face": "(0 1 1)", "terminations": ["Sr, with Sr at 0.15 Å and Sb at 0.51 Å beneath it as cut", "Sb, with Sr3Sb at 0.78 Å, SrSb at 1.41 Å, Sb at 1.58 Å, 2 Sr at 1.89 Å, Sb at 2.60 Å, Sb at 3.17 Å and 2 Sr at 3.36 Å beneath it as cut"]}, "method": {"name": "r²SCAN+rVV10 on a slab", "program": "dft"}, "notes": ["The slab's two sides differ, so its energy and stress are their means, and any pair of numbers is in the order of the terminations.", "The slab is bare and stoichiometric. A learned potential (PET-OMat) chose its cut and starting positions, from which r²SCAN+rVV10 relaxed it, with its middle held.", "The values leave out spin–orbit coupling.", "The remaining notes are on the crystal's structure and ground state.", "Without spin–orbit coupling, a narrow gap in r²SCAN+rVV10 of a compound of Sb, Te, Hg or Tl can be too wide as well as too narrow."], "caution": "Some of these results are doubtful; see the notes after them.", "values": {"mean_surface_energy_J_per_m2": null, "ionisation_energy_eV": null, "electron_affinity_eV": null}, "structure": {"cell": {"a": 12.423, "b": 13.13, "c": 17.573}, "sites": [["Sr", "4a", 0, 0, 0], ["Sr", "8c", 0.0734, 0.2777, 0.0219], ["Sr", "8c", 0.0902, 0.2727, 0.3381], ["Sr", "8c", 0.1589, 0.1739, 0.6797], ["Sr", "8c", 0.1835, 0.4464, 0.5514], ["Sr", "8c", 0.1855, 0.442, 0.8098], ["In", "4a", 0, 0, 0.2862], ["Sb", "4b", 0, 0.5, 0.4286], ["Sb", "8c", 0.0339, 0.396, 0.1828], ["Sb", "8c", 0.1291, 0.1164, 0.1767], ["Sb", "8c", 0.1464, 0.1385, 0.8684], ["Sb", "8c", 0.1766, 0.1782, 0.4974]], "relaxed_in": "r²SCAN+rVV10", "starting_structure": "a measured one from the Crystallography Open Database", "slab": {"atoms": 84, "thickness_A": 21.0, "surface_cell": {"a": 12.42, "b": 12.6, "gamma": 60.5}}}, "ground_state": {"method": "r²SCAN+rVV10", "program": "dft", "energy_above_hull_meV_per_atom": 0, "magnetic_order": "none"}, "notes_on_the_results": {"notes": ["More than 3.5 Å below the face, neighbouring atoms move 0.6 Å against each other as the slab relaxes, so it may no longer be a piece of this crystal. So its figures are unreliable, and none is given as a value.", "The cut breaks 13.9 Sr–Sb (3.20 to 3.81 Å) and 0.7 In–Sb (2.95 Å) bonds per nm², besides 3.7 Sr–Sr (3.78 to 3.99 Å), 2.2 Sr–Sb (4.01 to 4.14 Å) and 1.5 Sr–In (3.76 to 3.86 Å) contacts, for the two new faces together."], "on_the_method": {"known_error": "None applies, since it gives no value."}}, "run_times": {"this_property": ["The learned potential PET-OMat, first guess at the structure, which DFT may not use (42 atoms): 10 s on 4 vCPUs (Intel Xeon).", "The learned potential PET-OMat, screening and relaxations of candidate slabs, 3 runs (at most 128 atoms): from 66 s (1 face) to 5.8 min (12 faces) on 16 vCPUs (AMD EPYC), summing to 9.4 min.", "r²SCAN+rVV10 relaxation in a fixed cell, 8 runs (cell with vacuum): from 34 s (42 atoms, 4 k-points, 6 steps) to 11 min (126 atoms, 9 k-points, 6 steps) on 16 vCPUs (AMD EPYC), summing to 31 min.", "r²SCAN+rVV10 single point, 21 runs: from 20 s (42 atoms, 12 k-points) to 7.2 min (126 atoms, 9 k-points, cell with vacuum) on 16 vCPUs (AMD EPYC), summing to 54 min.", "r²SCAN+rVV10 single point, 3 runs (126 atoms, 25 k-points, cell with vacuum): 6.5 to 14 min each on 32 vCPUs, summing to 28 min.", "r²SCAN+rVV10 single point with band energies, 4 runs: from 13 s (42 atoms, 2×2×2 k-mesh, bands at 1 k-point) to 15 min (126 atoms, 9 k-points, bands at 14 k-points, cell with vacuum) on 16 vCPUs (AMD EPYC), summing to 21 min.", "r²SCAN+rVV10 single point with band energies (126 atoms, 25 k-points, bands at 14 k-points, cell with vacuum): 15 min on 32 vCPUs (AMD EPYC).", "HSE06 single point (42 atoms, 4 k-points): 34 s on 32 vCPUs (AMD EPYC).", "HSE06 single point, 2 runs (84 atoms, 4 k-points, cell with vacuum): 10 to 11 min each on 16 vCPUs (AMD EPYC).", "Together these used 60 vCPU-hours.", "These runs were for 5 cuts of its faces together."]}}